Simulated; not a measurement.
{"molecule": "TaF4(OtBu)", "what": "The cross section and rate for the ionisation of (tert-butoxo)tetrafluorotantalum by electrons, with its polarisability, in the gas", "formula": "C4H9F4OTa", "ligands": {"OtBu": "tert-butoxo"}, "about": "Each species is calculated as one molecule in vacuum, in its lowest form found. Molecules are chosen to fill series, and some have never been made.", "series": ["The ions of TaF4X, in the gas"], "method": {"structure": "The lowest form found of the neutral, a singlet, from starts that the learned potential OrbMol-v2 proposed. It was relaxed in ωB97X-D3(BJ), in PySCF.", "cross_section": "The binary-encounter-Bethe (BEB) model of Kim and Rudd (Phys. Rev. A 50, 3954), a formula with no fitted constant, on the binding and kinetic energies of Hartree–Fock orbitals from PySCF 2.15.1. Those are in def2-TZVP. The level with the largest share (93%) of the orbital that ωB97X-D3(BJ)'s ion lacks is moved to ωB97M-V's vertical ionisation energy, as is any that lies above that, and the others keep Hartree–Fock's energies, which are often too deep. The rates depend strongly on those levels, so they're rougher than the peak. It's the total over all the ions that a collision gives, but leaves out excitation followed by autoionisation. Orbitals of like energies are listed together. Atoms beyond Ne have that basis uncontracted, and SBKJC core potentials, after Huo and Kim (Chem. Phys. Lett. 319, 576). Ionisation from those cores is left out.", "on_G₀W₀'s_levels": "The same sum, on ωB97X-D3(BJ)'s orbitals in that basis, with their binding energies from PySCF's G₀W₀ (density-fitted, by analytic continuation), and with no level moved. Each estimates a band of the photoelectron spectrum, without spin–orbit coupling, though beyond about 20 eV a real band often breaks up into satellites. Levels that DFT puts deeper than 40 eV only keep DFT's energies, and are marked so. A level's make-up is Löwdin's, in the free atoms' orbitals.", "dipole_and_polarisability": "ωB97M-V without its VV10 term, in PySCF, with all electrons in x2c-TZVPPall and diffuse functions. The polarisability is the electronic part alone, from the dipole in small static fields."}, "checks_against_measurements": ["On 1 measured peak cross section of a transition metal's compound, BEB on Hartree–Fock's levels is off by 0.30 Å² (2.0%), but that is too few to judge. BEB on G₀W₀'s levels is off by 9.7%.", "The rates, and the cross sections away from the peak, aren't checked.", "On 23 measured first photoelectron bands of transition metals' compounds (mostly closed shells), G₀W₀ is off by a mean of 0.25 eV (2.6%) and at most 0.7 eV, which passes the limit of 5% that was set beforehand. Their deeper levels aren't checked.", "On 16 measured polarisabilities (of hydrides, halides, three metallocenes and OsO4), ωB97M-V is off by a mean of 0.31 Å³ (3.6%), which passes the limit of 6% that was set beforehand, as do its trends. It had no case like this one, so this counts as unchecked."], "doubts": ["Some of these results are doubtful; see the notes after them."], "vertical_ionisation_energy_eV": {"ωB97M-V": 11.61, "PBE0-D3(BJ)": 11.34, "r²SCAN-D4": 11.03, "B2GP-PLYP-D3(BJ)": 11.73}, "Hartree–Fock_orbitals_[binding_eV,kinetic_eV,electrons]": [[13.3, 44.4, 4, "moved to the ionisation energy"], [14.7, 30.7, 2], [14.8, 36.7, 4], [15.4, 37.3, 2], [16.1, 35.8, 4], [16.6, 88.9, 2], [17.1, 82.6, 6], [17.2, 74.1, 2], [17.8, 48.9, 2], [17.8, 73.2, 4], [17.9, 60.0, 2], [18.7, 46.6, 2], [18.9, 61.3, 2], [19.1, 71.4, 4], [19.4, 78.2, 2], [19.8, 78.1, 2], [22.0, 46.0, 2], [26.3, 35.1, 4], [29.9, 42.2, 2], [37.5, 71.1, 2], [41.6, 107.2, 4], [42.7, 104.3, 4], [53.9, 47.5, 6], [92.5, 36.2, 2], [306.6, 435.9, 8], [560.9, 794.4, 2], [715.3, 1013.4, 8]], "BEB_cross_section_Å²": {"12 eV": 0.0577, "15 eV": 0.557, "20 eV": 3.06, "30 eV": 8.8, "50 eV": 14.7, "70 eV": 16.9, "100 eV": 17.5, "200 eV": 15.3, "500 eV": 9.7, "1000 eV": 6.07}, "its_peak": {"eV": 98, "Å²": 17.5}, "BEB_rate_coefficient_for_Maxwellian_electrons_m³_per_s": {"kT = 2 eV": {"value": 9.9e-17, "with_the_methods'_highest_and_lowest_ionisation_energies": [9.4e-17, 1.3e-16]}, "kT = 3 eV": {"value": 1.2e-15, "with_the_methods'_highest_and_lowest_ionisation_energies": [1.2e-15, 1.4e-15]}, "kT = 5 eV": {"value": 1.2e-14, "with_the_methods'_highest_and_lowest_ionisation_energies": [1.1e-14, 1.3e-14]}, "kT = 10 eV": {"value": 8.4e-14, "with_the_methods'_highest_and_lowest_ionisation_energies": [8.3e-14, 8.7e-14]}}, "on_G₀W₀'s_levels": {"G₀W₀_levels_[binding_eV,kinetic_eV,electrons,make-up]": [[12.0, 52.1, 4, "44% C 2p, 33% O 2p"], [13.6, 40.6, 4, "44% C 2p, 29% H 1s"], [14.0, 34.0, 2, "53% C 2p, 38% H 1s"], [14.1, 87.6, 2, "93% F 2p"], [14.3, 54.7, 2, "32% F 2p, 32% C 2p"], [14.6, 75.3, 4, "80% F 2p"], [14.6, 89.6, 2, "97% F 2p"], [14.8, 66.5, 2, "63% F 2p"], [15.0, 52.6, 4, "39% F 2p, 32% C 2p"], [15.2, 71.5, 2, "74% F 2p"], [15.5, 74.1, 2, "84% F 2p"], [16.0, 58.9, 4, "52% F 2p, 26% C 2p"], [16.6, 48.8, 2, "30% C 2p, 24% F 2p"], [16.7, 43.1, 2, "35% C 2p, 21% O 2p"], [16.7, 73.2, 4, "81% F 2p"], [17.1, 78.0, 2, "79% F 2p"], [17.2, 39.1, 2, "49% C 2p"], [19.7, 47.9, 2, "32% O 2p, 20% C 2s"], [23.3, 35.9, 4, "47% C 2s, 31% H 1s"], [25.9, 44.3, 2, "53% C 2s"], [31.7, 70.6, 2, "62% O 2s"], [35.7, 109.4, 4, "94% F 2s"], [36.4, 105.2, 4, "86% F 2s"], [48.3, 46.7, 6, "94% Ta 5p", "DFT's"], [82.5, 36.6, 2, "98% Ta 5s", "DFT's"], [280.6, 435.5, 8, "99% C 1s", "DFT's"], [524.4, 793.8, 2, "100% O 1s", "DFT's"], [673.5, 1012.9, 8, "100% F 1s", "DFT's"]], "BEB_cross_section_Å²": {"15 eV": 0.687, "20 eV": 4.48, "30 eV": 11.1, "50 eV": 17.6, "70 eV": 19.8, "100 eV": 20.4, "200 eV": 17.6, "500 eV": 11.1, "1000 eV": 6.89}, "its_peak": {"eV": 94, "Å²": 20.4}, "BEB_rate_coefficient_for_Maxwellian_electrons_m³_per_s": {"kT = 2 eV": 1.2e-16, "kT = 3 eV": 1.6e-15, "kT = 5 eV": 1.5e-14, "kT = 10 eV": 1.1e-13}, "agreement": "Its first level, at 12.03 eV, is 4% above ωB97M-V's vertical ionisation energy. Its peak is 17% above that on Hartree–Fock's levels, and its rate at kT = 3 eV is 33% above theirs."}, "in_ωB97M-V": {"dipole_moment_D": 4.65, "mean_polarisability_Å³": 13.9}, "atoms_in_ωB97X-D3(BJ)_Å": "Ta 0.000 0.000 0.000; F -0.305 -1.418 -1.211; F 0.146 -1.291 1.353; F 0.763 1.222 1.234; F 1.199 0.709 -1.257; C -3.878 1.575 -0.357; C -2.531 1.876 0.291; C -2.619 1.898 1.814; C -1.900 3.150 -0.261; O -1.652 0.773 -0.070; H -4.595 2.376 -0.121; H -4.281 0.622 0.016; H -3.773 1.509 -1.450; H -1.626 2.067 2.256; H -3.287 2.709 2.140; H -3.020 0.945 2.190; H -0.910 3.318 0.190; H -2.537 4.017 -0.030; H -1.788 3.082 -1.354", "notes_on_the_results": {"doubts": ["In B2GP-PLYP-D3(BJ), TaF4(OtBu)⁺ at the neutral's structure slid away from the electronic state that it started in."]}, "run_times": ["ωB97X-D3(BJ) relaxations of a neutral species, with its vibrations, and its single points in four functionals and with spin–orbit coupling, and its ions at that structure, its Hartree–Fock orbitals and its dipole in small fields, in PySCF (19 atoms): 1,302 s on 16 vCPUs (AMD EPYC).", "ωB97X-D3(BJ) single points of a neutral and its cation, with the neutral's Hartree–Fock orbitals and G0W0 levels, in PySCF (19 atoms): 206 s on 16 vCPUs (Intel Xeon)."]}